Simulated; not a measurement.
{"formula": "BeTe", "space_group": "F-43m", "property": "point defect", "of": {"defect": "interstitial Cu"}, "method": {"name": "r²SCAN supercell at one k-point, searched from several starting structures in PBEsol, corrected for its size, and set against HSE06's band edges", "program": "VASP 6.6.1, with our DFT code for the band edges and the permittivity, and pydefect 0.10.1 for the correction", "known_error": "This sort of defect wasn't checked systematically, but donors' levels deeper than 0.1 eV were 0.4 eV from measured ones on average, and anion vacancies' 0.6 eV; formation energies were 0.5 eV off for Schottky and Frenkel pairs, nearly all in halides, and a like calculation of neutral oxygen vacancies was 0.8 eV off."}, "notes": ["Charges from +3 to −1 were calculated, in a supercell of 54 atoms whose images lie 12.0 Å apart. There, at one mean-value k-point, away from Γ, VASP relaxed eleven defect structures with PBEsol, and then, with r²SCAN, the best at each charge that the defect held. A relaxation stops, often at its first step in the second functional, once it is predicted to gain under 4 meV more in the first or 8 meV in the second, and that gain is counted. One that runs out of steps may have up to 50 meV left. The size correction (after Kumagai and Oba) uses a static permittivity of 8.2.", "Where Cu has a partly filled d or f shell, its levels are less sure, since r²SCAN misplaces such a shell.", "The remaining notes are on the crystal's structure and ground state.", "The gap in r²SCAN is typically 20 to 30% too narrow, by our tests.", "With spin–orbit coupling a gap in r²SCAN is usually too narrow, so it needn't be nearer the real one than the gap without."], "caution": "Some of these results are doubtful; see the notes after them.", "values": {"host_band_gap_eV": 2.7, "stable_charges": [1, 0], "further_charges_may_be_stable": true, "transition_levels": [{"charges": "+1/0", "above_valence_band_eV": null, "below_conduction_band_eV": null}], "formation_energy_with_fermi_level_at_valence_band_top_eV": {"+1": 0.67, "0": null, "-1": 5.16}, "formation_energy_with_fermi_level_in_mid_gap_eV": 2.01, "growth_for_these_energies": {"favours_the_defect": "most", "chemical_potentials_from_elements_at_0_K_eV": {"Cu": 0.0}, "in_equilibrium_with": ["elemental Cu"]}, "unpaired_electrons": {"+1": 0, "0": 1}}, "structure": {"cell": {"a": 5.658}, "sites": [["Be", "4a", 0, 0, 0], ["Te", "4c", 0.25, 0.25, 0.25]], "relaxed_in": "r²SCAN", "starting_structure": "a calculated one from the Materials Project"}, "ground_state": {"method": "r²SCAN", "program": "our DFT code", "energy_above_hull_meV_per_atom": 0, "magnetic_order": "none"}, "notes_on_the_results": {"notes": ["Aligned by the mean electrostatic potential, HSE06's valence-band top lies 0.29 eV below r²SCAN's, and its conduction-band bottom 0.04 eV above r²SCAN's, whose gap is 2.37 eV with the supercell's settings. These values leave out spin–orbit coupling, which narrows the ground state's gap by 0.29 eV. Unless it is said below, a deep level stays put while those edges move, so its depth changes by that edge's shift.", "It isn't known whether the defect can turn negative.", "At a charge of +1, it has 4 Be at 2.47 to 2.50 Å and 6 Te at 2.83 to 2.89 Å. At a charge of 0 the defect has the localised electron. 35% of its orbital is on one Cu. The Cu's 4 bonds to Be, of 2.47 to 2.50 Å, shorten by 0.07 Å.", "The following capture's numbers are only for information, and aren't settled, since the energy of one of its two charges isn't. At a charge of 0 the defect can capture a hole from the valence-band top, which frees 1.78 eV. The atoms then move, by 1.3 amu^½ Å in mass-weighted distance, and give 0.19 eV to phonons, so the emission peaks at 1.59 eV. Of that relaxation, 0.05 eV is the correction for the cell's size, mostly for the ions' polarisation beyond it. The motion and its forces are only those within the cell. By the forces that set off that motion, the phonons' mean energy is 55 meV, and so the Huang–Rhys factor is 3.4. That makes the band 0.24 eV wide at half its height in the cold, and 0.27 eV at 300 K. The two states' parabolas cross 3.4 eV up, which is the classical barrier to capture without light. Any error in HSE06's gap passes into these energies.", "At a charge of 0 the electron is loosely trapped. In our tests such ones came out up to 1.1 eV deeper than in HSE06, so that charge's energy and levels aren't settled.", "These numbers aren't settled, and are only for information. With the Fermi level at the valence-band top, the formation energy came out at 2.44 eV at a charge of 0. A localised carrier's energy is from an orbital of the distorted cell without it, and moves with its band edge from r²SCAN to HSE06. Counted from the valence-band top, the runs put the level (+1/0) at 1.78 eV.", "Only the nearest neighbours are listed, so longer bonds may be left out. HSE06 often makes so wide a gap too narrow, by a few tenths of an eV or, in the widest, by over 2 eV, so levels may lie further from one edge or both than is given, and one just inside the true gap may be missed. The edges' error also passes into the formation energies of charged states, and of those with a shallow or localised carrier."]}, "run_times": {"this_property": ["Our DFT code, r²SCAN single point (2 atoms, 6×6×6 k-mesh): 3 s on 4 vCPUs (Intel Xeon).", "Our DFT code, HSE06 single point (2 atoms, 6×6×6 k-mesh): 4 s on 16 vCPUs (Intel Xeon).", "Our DFT code, r²SCAN single point with band energies (2 atoms, 7×7×7 k-mesh, bands at 4 k-points): 6 s on 4 vCPUs (Intel Xeon).", "Our DFT code, r²SCAN DFPT Γ-point phonons, permittivity and Born charges with their ground state (2 atoms, 6×6×6 k-mesh, 6×6×6 k-mesh for the density and further k-points of its own for the field's response): 9 s on 4 vCPUs (Intel Xeon).", "pydefect, finite-size charge corrections, 18 runs: 2 to 3 s each on 4 vCPUs (AMD EPYC), summing to 40 s.", "Its runs, timed or not, include those on the perfect crystal, and any on an element, but not those behind its hull of competing phases."]}}